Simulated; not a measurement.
{"formula": "La6MgRu2", "space_group": "C2/m", "property": "Bader charges", "method": {"name": "r²SCAN, with Bader's analysis of the density", "program": "our DFT code", "known_error": "In our tests on over 100 crystals, our DFT code's and VASP's mean charges of an element differed by 0.01 e in the median, and by about 0.3 e at most, in perchlorates, where our DFT code's match a calculation with all the electrons."}, "notes": ["Sites are numbered by element in the order of the structure's list, and are given only where an element's atoms differ by 0.05 e or more.", "A Bader charge is not an oxidation state: in a salt it's usually smaller, and in an alloy it also counts how the atoms share the space.", "Our own script averages the atoms' charges, and gives any maximum of the density on a bond between two like atoms of a non-metal or metalloid to those atoms.", "Electrons between the atoms, as in an electride, count as an atom's unless the density has a maximum there."], "values": {"mean_charges_e": {"La": 0.69, "Mg": -0.9, "Ru": -1.61}, "charges_of_unlike_sites_e": {"La1": 0.53, "La2": 0.84, "La3": 0.68}, "mean_basin_volumes_Å3": {"La": 29.2, "Mg": 37.8, "Ru": 26.7}}, "structure": {"cell": {"a": 10.729, "b": 5.375, "c": 9.436, "beta": 101.67}, "sites": [["La", "4i", 0.0384, 0, 0.3569], ["La", "4i", 0.2979, 0, 0.6608], ["La", "4i", 0.3415, 0, 0.1365], ["Mg", "2a", 0, 0, 0], ["Ru", "4i", 0.3828, 0, 0.3976]], "relaxed_in": "r²SCAN", "starting_structure": "a calculated one from the Alexandria database"}, "ground_state": {"method": "r²SCAN", "program": "our DFT code", "energy_above_hull_meV_per_atom": 29, "magnetic_order": "none"}, "run_times": {"this_property": ["Our DFT code, r²SCAN single point with Bader charges (9 atoms, 384 k-points): 20 s on 16 vCPUs (AMD EPYC)."]}}